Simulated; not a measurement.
{"formula": "K2Zr(IO3)6", "space_group": "R-3", "property": "electronic permittivity and Born charges", "method": {"name": "HSE06 perturbation theory, with the ions held, on the structure from r²SCAN", "program": "dft", "known_error": "In our tests of HSE06 on 19 crystals without moments, the electronic permittivity was typically 2% from the measured one, and at worst 35% too low."}, "notes": ["The indices and the reflectance, at normal incidence, hold well below the gap and above the vibrations, and the polarisability is by Clausius and Mossotti's relation. A single permittivity is a mean over directions, and the single index and the reflectance follow from the mean electronic permittivity. The principal indices are listed lowest first, and the birefringence is their spread.", "Tensors have x along a and y in the plane of a and b, and a Born tensor is that of the atom at its site's listed position, with a row for each direction of the field. An element's sites are numbered in the structure's order.", "The structure's stability wasn't tested in HSE06.", "The values leave out spin–orbit coupling.", "The remaining notes are on the crystal's structure and ground state.", "The gap in r²SCAN is typically 20 to 30% too narrow, by our tests."], "structure": {"cell": {"a": 11.453, "c": 11.488}, "sites": [["K", "6c", 0, 0, 0.3277], ["Zr", "3a", 0, 0, 0], ["I", "18f", 0.0094, 0.3936, 0.7814], ["O", "18f", 0.0498, 0.5772, 0.3555], ["O", "18f", 0.0538, 0.1625, 0.1115], ["O", "18f", 0.0738, 0.552, 0.1166]], "relaxed_in": "r²SCAN", "starting_structure": "a calculated one from the Materials Cloud three-dimensional crystals database, as copied in the data set Massive Atomic Diversity"}, "values": {"electronic_permittivity": 3.59, "refractive_index": 1.9, "principal_refractive_indices": [1.892, 1.892, 1.903], "birefringence": 0.012, "reflectance_below_the_gap": 0.096, "electronic_polarisability_Å3_per_formula_unit": 48.1, "electronic_permittivity_tensor": [[3.58, 0, 0], [0, 3.58, 0], [0, 0, 3.62]], "born_charges_e": [{"site": "K", "mean": 1.3, "tensor": [[1.36, 0, 0], [0, 1.36, 0], [0, 0, 1.18]]}, {"site": "Zr", "mean": 6.37, "tensor": [[6.93, -0.38, 0], [0.38, 6.93, 0], [0, 0, 5.26]]}, {"site": "I", "mean": 4.13, "tensor": [[3.83, 1.35, -0.13], [1.07, 4.32, 0.33], [-0.04, -0.75, 4.24]]}, {"site": "O1", "mean": -1.62, "tensor": [[-1.01, 0.07, -0.22], [-0.08, -1.29, -0.5], [-0.52, 0.29, -2.56]]}, {"site": "O2", "mean": -2.24, "tensor": [[-1.4, 0.63, 0.29], [1.28, -3.79, -1.13], [0.37, -0.8, -1.51]]}, {"site": "O3", "mean": -1.77, "tensor": [[-1.87, 1.04, 0.54], [0.69, -2.01, -0.33], [0.78, -0.54, -1.44]]}]}, "ground_state": {"method": "r²SCAN", "program": "dft", "energy_above_hull_meV_per_atom": 0, "magnetic_order": "none"}, "run_times": {"this_property": ["HSE06 single point (27 atoms, 2×2×2 k-mesh): 21 s on 16 vCPUs (Intel Xeon).", "HSE06 DFPT permittivity and Born charges with their ground state (27 atoms, 2×2×2 k-mesh, further k-points of its own for the field's response): 2.3 min on 16 vCPUs (Intel Xeon).", "Together these used 43 vCPU-minutes."]}}